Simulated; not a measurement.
{"formula": "C13H13CuKN2O3S", "space_group": "P-1", "property": "electric field gradients and quadrupole couplings", "method": {"name": "r²SCAN+rVV10", "program": "dft", "known_error": "In our tests on 74 crystals, none a known magnet or with a U, 83 quadrupole couplings lay typically 10% from the measured ones, but small ones can be far off, and in four salts with nearly degenerate d orbitals Fe's Mössbauer splittings were mostly 1.6 to 3 times too large."}, "notes": ["The gradients are for atoms at rest. Vzz is the tensor's principal value of largest size. A coupling is the size of eQVzz/h, for the isotope's tabulated quadrupole moment Q (Stone, IAEA, INDC(NDS)-0833, 2021). A site's number counts its element's sites in the structure's order.", "The gradients are those of the magnetic state, whose order, uneven filling of the orbitals or slight distortion can give a site a gradient or an asymmetry that the structure's symmetry forbids. Where it makes a site's atoms differ, the largest is given. An NQR line leaves out the hyperfine field of that order, which would split it.", "Our tests had no ²H, and no ¹⁴N in a molecule. Where water or a CH₃, NH₃ or NH₄ group turns, a measured coupling is an average, and can be far smaller.", "The remaining notes are on the crystal's structure and ground state.", "r²SCAN binds monovalent Cu in oxides too weakly against divalent Cu and the metal, by about 0.1 eV for each Cu atom in our test against measurement. So it makes Cu₂O unstable against CuO and Cu, though the real one is stable.", "Without a U, the gap in r²SCAN+rVV10 of a compound with moments on an open d shell can be several times too narrow.", "r²SCAN+rVV10 can choose the wrong magnetic order, or give one to a crystal that really has none."], "caution": "Some of these results are doubtful; see the notes after them.", "values": {"sites": {"K": {"Vzz_1e21_V_per_m2": 2.53, "asymmetry": 0.96, "isotope": "39K", "quadrupole_coupling_size_MHz": 3.69, "highest_NQR_line_MHz": 2.11}, "Cu": {"Vzz_1e21_V_per_m2": -5.31, "asymmetry": 0.79, "Vzz_axis": "at 86° to its shortest bond (to N)", "isotope": "63Cu", "quadrupole_coupling_size_MHz": 28.2, "highest_NQR_line_MHz": 15.5}, "C1": {"Vzz_1e21_V_per_m2": -3.51, "asymmetry": 0.14}, "C2": {"Vzz_1e21_V_per_m2": 2.24, "asymmetry": 0.17}, "C3": {"Vzz_1e21_V_per_m2": 3.27, "asymmetry": 0.29}, "C4": {"Vzz_1e21_V_per_m2": 3.44, "asymmetry": 0.11}, "C5": {"Vzz_1e21_V_per_m2": 1.21, "asymmetry": 0.77}, "C6": {"Vzz_1e21_V_per_m2": 3.82, "asymmetry": 0.45}, "C7": {"Vzz_1e21_V_per_m2": 1.91, "asymmetry": 0.4}, "C8": {"Vzz_1e21_V_per_m2": 0.45, "asymmetry": 0.3}, "C9": {"Vzz_1e21_V_per_m2": 3.89, "asymmetry": 0.32}, "C10": {"Vzz_1e21_V_per_m2": 0.55, "asymmetry": 0.48}, "C11": {"Vzz_1e21_V_per_m2": -2.99, "asymmetry": 0.9}, "C12": {"Vzz_1e21_V_per_m2": 2.64, "asymmetry": 0.24}, "C13": {"Vzz_1e21_V_per_m2": 1.07, "asymmetry": 0.62}, "O1": {"Vzz_1e21_V_per_m2": 9.76, "asymmetry": 0.75, "isotope": "17O", "quadrupole_coupling_size_MHz": 6.04, "highest_NQR_line_MHz": 1.67}, "O2": {"Vzz_1e21_V_per_m2": -12.8, "asymmetry": 0.38, "isotope": "17O", "quadrupole_coupling_size_MHz": 7.95, "highest_NQR_line_MHz": 2.32}, "O3": {"Vzz_1e21_V_per_m2": 11.8, "asymmetry": 0.42, "isotope": "17O", "quadrupole_coupling_size_MHz": 7.33, "highest_NQR_line_MHz": 2.13}, "N1": {"Vzz_1e21_V_per_m2": -2.77, "asymmetry": 0.13, "isotope": "14N", "quadrupole_coupling_size_MHz": 1.37, "highest_NQR_line_MHz": 1.07}, "N2": {"Vzz_1e21_V_per_m2": -4.07, "asymmetry": 0.73, "isotope": "14N", "quadrupole_coupling_size_MHz": 2.01, "highest_NQR_line_MHz": 1.88}, "H1": {"Vzz_1e21_V_per_m2": 2.82, "asymmetry": 0.08, "isotope": "2H", "quadrupole_coupling_size_MHz": 0.195, "highest_NQR_line_MHz": 0.15}, "H2": {"Vzz_1e21_V_per_m2": 2.94, "asymmetry": 0.08, "isotope": "2H", "quadrupole_coupling_size_MHz": 0.203, "highest_NQR_line_MHz": 0.156}, "H3": {"Vzz_1e21_V_per_m2": 2.85, "asymmetry": 0.04, "isotope": "2H", "quadrupole_coupling_size_MHz": 0.197, "highest_NQR_line_MHz": 0.149}, "H4": {"Vzz_1e21_V_per_m2": 2.65, "asymmetry": 0.07, "isotope": "2H", "quadrupole_coupling_size_MHz": 0.183, "highest_NQR_line_MHz": 0.141}, "H5": {"Vzz_1e21_V_per_m2": 2.8, "asymmetry": 0.03, "isotope": "2H", "quadrupole_coupling_size_MHz": 0.193, "highest_NQR_line_MHz": 0.146}, "H6": {"Vzz_1e21_V_per_m2": 2.81, "asymmetry": 0.03, "isotope": "2H", "quadrupole_coupling_size_MHz": 0.194, "highest_NQR_line_MHz": 0.147}, "H7": {"Vzz_1e21_V_per_m2": 2.8, "asymmetry": 0.02, "isotope": "2H", "quadrupole_coupling_size_MHz": 0.193, "highest_NQR_line_MHz": 0.146}, "H8": {"Vzz_1e21_V_per_m2": 2.81, "asymmetry": 0.03, "isotope": "2H", "quadrupole_coupling_size_MHz": 0.194, "highest_NQR_line_MHz": 0.147}, "H9": {"Vzz_1e21_V_per_m2": 2.78, "asymmetry": 0.02, "isotope": "2H", "quadrupole_coupling_size_MHz": 0.192, "highest_NQR_line_MHz": 0.145}, "H10": {"Vzz_1e21_V_per_m2": 2.82, "asymmetry": 0.07, "isotope": "2H", "quadrupole_coupling_size_MHz": 0.195, "highest_NQR_line_MHz": 0.15}, "H11": {"Vzz_1e21_V_per_m2": 2.79, "asymmetry": 0.03, "isotope": "2H", "quadrupole_coupling_size_MHz": 0.193, "highest_NQR_line_MHz": 0.146}, "H12": {"Vzz_1e21_V_per_m2": 2.67, "asymmetry": 0.02, "isotope": "2H", "quadrupole_coupling_size_MHz": 0.185, "highest_NQR_line_MHz": 0.139}, "H13": {"Vzz_1e21_V_per_m2": 2.54, "asymmetry": 0.05, "isotope": "2H", "quadrupole_coupling_size_MHz": 0.175, "highest_NQR_line_MHz": 0.134}, "S": {"Vzz_1e21_V_per_m2": 19.6, "asymmetry": 0.04, "isotope": "33S", "quadrupole_coupling_size_MHz": 32.9, "highest_NQR_line_MHz": 16.5}}}, "structure": {"cell": {"a": 8.367, "b": 9.53, "c": 9.872, "alpha": 75.9, "beta": 72.57, "gamma": 69.68}, "sites": [["K", "2i", 0.1221, 0.1694, 0.4312], ["Cu", "2i", 0.3299, 0.4485, 0.4163], ["C", "2i", 0.0393, 0.4315, 0.6691], ["C", "2i", 0.0352, 0.9254, 0.8373], ["C", "2i", 0.1035, 0.7728, 0.8311], ["C", "2i", 0.1418, 0.0195, 0.7664], ["C", "2i", 0.2773, 0.709, 0.7564], ["C", "2i", 0.2909, 0.7523, 0.3897], ["C", "2i", 0.3129, 0.9615, 0.6929], ["C", "2i", 0.3293, 0.2221, 0.9465], ["C", "2i", 0.3314, 0.5494, 0.7557], ["C", "2i", 0.3752, 0.7634, 0.0602], ["C", "2i", 0.3875, 0.8043, 0.686], ["C", "2i", 0.4744, 0.6951, 0.2942], ["C", "2i", 0.4844, 0.7921, 0.1433], ["O", "2i", 0.2098, 0.6537, 0.4559], ["O", "2i", 0.2267, 0.8881, 0.4008], ["O", "2i", 0.4503, 0.2442, 0.3841], ["N", "2i", 0.159, 0.3773, 0.5788], ["N", "2i", 0.4871, 0.4678, 0.7016], ["H", "2i", 0.0245, 0.6969, 0.8855], ["H", "2i", 0.0976, 0.0277, 0.1035], ["H", "2i", 0.0889, 0.1403, 0.7696], ["H", "2i", 0.2281, 0.495, 0.8052], ["H", "2i", 0.2466, 0.2057, 0.8882], ["H", "2i", 0.2417, 0.77, 0.1229], ["H", "2i", 0.2666, 0.332, 0.9832], ["H", "2i", 0.3326, 0.1366, 0.0431], ["H", "2i", 0.3682, 0.846, 0.9621], ["H", "2i", 0.3949, 0.0349, 0.6375], ["H", "2i", 0.4338, 0.6507, 0.0287], ["H", "2i", 0.426, 0.9079, 0.1679], ["H", "2i", 0.4337, 0.2859, 0.6577], ["S", "2i", 0.125, 0.4976, 0.2067]], "relaxed_in": "r²SCAN+rVV10", "starting_structure": "a measured one from the Crystallography Open Database"}, "ground_state": {"method": "r²SCAN+rVV10", "program": "dft", "energy_above_hull_meV_per_atom": 183, "magnetic_order": "ferromagnetic", "kind_of_order_is_decided_in_this_method": false}, "notes_on_the_results": {"notes": ["By Löwdin's projections, Cu's d orbitals hold 9.31 electrons, and dxy + dx²−y² − (dxz + dyz)/2 − dz² is −0.53, with z along the axis of Vzz. These counts move charge from anions to cations, so they compare only between sites with like neighbours, and to about 0.03 electron. A positive imbalance makes Vzz more positive, but uneven p orbitals, which aren't counted, often outweigh it.", "Where the asymmetry is near 1, Vzz's sign and axis say little.", "The remaining notes are on the crystal's structure and ground state.", "The magnetic order is undecided, since the lowest states are too close to rank with confidence."]}, "run_times": {"this_property": ["r²SCAN+rVV10 single point with electric field gradients (68 atoms, 60 k-points, spin-polarised): 82 s on 16 vCPUs (AMD EPYC).", "r²SCAN+rVV10 single point (68 atoms, 60 k-points, spin-polarised): 2.3 min on 16 vCPUs (AMD EPYC).", "Together these used 59 vCPU-minutes."]}}